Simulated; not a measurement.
{"formula": "TlAlP2S7", "space_group": "C2", "property": "spin–orbit splittings at the band edges", "method": {"name": "r²SCAN with spin–orbit coupling", "program": "dft", "known_error": "In our tests on 11 semiconductors with no atom heavier than tellurium, r²SCAN's split-off energies were typically 5% under the measured ones (in Carrier and Wei, arXiv:cond-mat/0403409), while its gaps are usually too narrow, and its spin splittings have had only one test against measurement (Sakano et al., arXiv:1205.3005)."}, "notes": ["The bands, and so the gap, were made self-consistent with spin–orbit coupling, with no atom moved.", "Coordinates of k are in the reciprocal axes of the conventional cell.", "The remaining notes are on the crystal's structure and ground state.", "The gap in r²SCAN is typically 20 to 30% too narrow, by our tests."], "structure": {"cell": {"a": 8.556, "b": 9.655, "c": 6.385, "beta": 96.86}, "sites": [["Tl", "2a", 0, 0, 0], ["Al", "2b", 0, 0.6035, 0.5], ["P", "4c", 0.2025, 0.2567, 0.5768], ["S", "2b", 0, 0.1274, 0.5], ["S", "4c", 0.1454, 0.4305, 0.726], ["S", "4c", 0.1634, 0.6304, 0.2214], ["S", "4c", 0.1808, 0.7746, 0.6785]], "relaxed_in": "r²SCAN", "starting_structure": "a guess, made by putting other elements into another crystal's structure, and relaxing or resizing it with learned potentials"}, "values": {"r²SCAN_gap_without_the_coupling_eV": 2.54, "r²SCAN_gap_with_the_coupling_eV": 2.47, "valence_top_at": "zone-boundary point k = (0, 0, 0.5)", "conduction_bottom_at": "near k = (0.06, 0.02, −0.02)", "valence_spin_splitting_meV": 0, "valence_spin_splitting_coefficient_α_eV_Å": 0.08, "conduction_spin_splitting_meV": 40, "conduction_spin_splitting_coefficient_α_eV_Å": 0.42}, "ground_state": {"method": "r²SCAN", "program": "dft", "energy_above_hull_meV_per_atom": 1, "magnetic_order": "none"}, "notes_on_the_results": {"notes": ["Without the coupling, neither edge is a threefold level that lies clear of the other bands, so no split-off energy is given.", "Spins at the valence edge: the band's two branches lie within 1 meV of each other. Near the zone-boundary point k = (0, 0, 0.5) they part by 2αk, with a linear coefficient α of 0.08 eV Å along [0 0 1] and next to nothing across it. The spins keep mostly to one axis, roughly along [3 0 −1]. Their component along it makes up 97% of their squared length, with each direction of k weighted by its splitting squared. Rashba's pattern makes up 50% of the spins' squared length, with the same weights.", "Spins at the conduction edge: the band's two branches lie 40 meV apart. The edge lies 0.050 Å⁻¹ from Γ, where time reversal makes them meet, and 7.2 meV lower than the band there. Near Γ they part by 2αk, with a linear coefficient α of 0.42 eV Å along [3 0 −1], 0.08 roughly along [1 0 3], and next to nothing at right angles to both. The spins keep mostly to one axis, roughly along [2 0 3]. Their component along it makes up 97% of their squared length, with each direction of k weighted by its splitting squared. Rashba's pattern makes up 25% of the spins' squared length, with the same weights."]}, "run_times": {"this_property": ["r²SCAN+SOC single point with band energies (11 atoms, 36 k-points, with a search for the band edges over many further k-points): 30 s on 16 vCPUs (Intel Xeon)."]}}